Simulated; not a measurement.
{"formula": "Li4Ge", "space_group": "P2_13", "property": "spin–orbit splittings at the band edges", "method": {"name": "r²SCAN with spin–orbit coupling", "program": "dft", "known_error": "In our tests on 11 semiconductors with no atom heavier than tellurium, r²SCAN's split-off energies were typically 5% under the measured ones (in Carrier and Wei, arXiv:cond-mat/0403409), while its gaps are usually too narrow, and its spin splittings have had only one test against measurement (Sakano et al., arXiv:1205.3005)."}, "notes": ["The bands, and so the gap, were made self-consistent with spin–orbit coupling, with no atom moved.", "Coordinates of k are in the reciprocal axes of the conventional cell."], "caution": "The crystal's structure or ground state is in some doubt; see the notes after the results.", "structure": {"cell": {"a": 6.866}, "sites": [["Li", "4a", 0.3135, 0.3135, 0.3135], ["Li", "12b", 0.0666, 0.6242, 0.2041], ["Ge", "4a", 0.9502, 0.9502, 0.9502]], "relaxed_in": "r²SCAN", "starting_structure": "a calculated one from the Open Quantum Materials Database"}, "values": {"r²SCAN_gap_without_the_coupling_eV": 0.29, "r²SCAN_gap_with_the_coupling_eV": 0.28, "valence_top_at": "near k = (0.4, 0, 0.38)", "conduction_bottom_at": "near k = (0.17, 0, 0)", "valence_spin_splitting_meV": 7, "conduction_spin_splitting_meV": 9}, "ground_state": {"method": "r²SCAN", "program": "dft", "energy_above_hull_meV_per_atom": 3, "magnetic_order": "none"}, "notes_on_the_results": {"notes": ["Without the coupling, neither edge is a threefold level that lies clear of the other bands, so no split-off energy is given.", "Spins at the valence edge: the band's two branches lie 7.4 meV apart. The edge lies 0.149 Å⁻¹ from M, where time reversal makes them meet, and 24 meV higher than the band there. That is more than the splitting, so the edge has been moved by something else, and no linear coefficient describes it.", "Spins at the conduction edge: the band's two branches lie 9.3 meV apart. The edge lies 0.153 Å⁻¹ from Γ, where time reversal makes them meet, and 198 meV lower than the band there. That is more than the splitting, so the edge has been moved by something else, and no linear coefficient describes it.", "The remaining notes are on the crystal's structure and ground state.", "In r²SCAN, a gap as narrow as this crystal's is often half the real one, or less."]}, "run_times": {"this_property": ["r²SCAN+SOC single point with band energies (20 atoms, 54 k-points, with a search for the band edges over many further k-points): 23 s on 16 vCPUs (AMD EPYC)."]}}